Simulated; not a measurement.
{"formula": "MoFe2Ge3", "space_group": "Pmc2_1", "property": "plasma frequency and Fermi velocity", "method": {"name": "r²SCAN", "program": "The DFT code and BoltzTraP2 26.3.1", "known_error": "In our tests on 28 metals, its plasma frequencies missed the measured ones by 13% in the median and were mostly too high, most of all in the magnets Fe and FeSn, at 1.7 and 2.6 times the measured."}, "notes": ["BoltzTraP2 interpolated the bands from 520 irreducible k-points. The sums over the Fermi surface are at 300 K, without spin–orbit coupling. The plasma frequency is Drude's, unscreened. All electrons are taken to have one mean free path λ, which isn't calculated. Correlations that make electrons heavier are left out.", "These are the figures of the magnetic order that is given, and can change much with that order.", "The remaining notes are on the crystal's structure and ground state.", "r²SCAN puts the magnetic metals Cr, Fe and Co too low in energy beside many of their compounds, so one that has been made can seem unstable, most of all where that element is among its competing phases.", "r²SCAN can give a metal moments that are too large, or that the real one lacks, and can choose the wrong order."], "values": {"plasma_frequency_eV": 2.54, "rms_fermi_velocity_1e5_m_per_s": 3.11, "resistivity_times_mean_free_path_1e-16_ohm_m2": 27.8, "lowest_plasma_frequency_eV": 1.76, "highest_plasma_frequency_eV": 2.92, "resistivity_times_mean_free_path_along_best_axis_1e-16_ohm_m2": 21.6, "resistivity_times_mean_free_path_along_worst_axis_1e-16_ohm_m2": 45.2, "spin_polarisation_of_current_percent": 57}, "structure": {"cell": {"a": 3.476, "b": 8.945, "c": 5.625}, "sites": [["Mo", "2a", 0, 0.1, 0], ["Fe", "2a", 0, 0.2357, 0.4899], ["Fe", "2b", 0.5, 0.4457, 0.5136], ["Ge", "2a", 0, 0.3905, 0.8374], ["Ge", "2b", 0.5, 0.0822, 0.6661], ["Ge", "2b", 0.5, 0.2836, 0.1765]], "relaxed_in": "r²SCAN", "starting_structure": "a calculated one from the Alexandria database"}, "ground_state": {"method": "r²SCAN", "program": "dft", "energy_above_hull_meV_per_atom": 116, "magnetic_order": "ferromagnetic"}, "notes_on_the_results": {"notes": ["The plasma frequency is 2.92 eV along a, 2.77 along c and 1.76 along b, with a root mean square of 2.54.", "The resistivity times λ is 21.6 × 10⁻¹⁶ Ω m² along a, 25.2 along c and 45.2 along b, with a harmonic mean of 27.8.", "The mean plasma frequency is 2.25 eV for the majority spin and 1.17 eV for the minority spin, which add in squares. In these sums the two spins have 0.17 and 0.20 states per eV and atom, with root-mean-square velocities of 4.02 and 1.97 × 10⁵ m/s. With one relaxation time, the current's spin polarisation is 57%, in favour of the majority spin."]}, "run_times": {"this_property": ["r²SCAN single point with band energies, 5 runs (12 atoms, 480 k-points, spin-polarised): from 40 s (bands at 90 k-points) to 95 s (bands at 520 k-points) on 16 vCPUs (Intel Xeon), summing to 5.6 min.", "BoltzTraP2, band interpolation and Boltzmann transport, 3 runs (12 atoms): from 6 s (13 bands, 90 irreducible k-points) to 9 s (13 bands, 520 irreducible k-points) on 4 vCPUs (Intel Xeon), summing to 23 s.", "Together these used 92 vCPU-minutes."]}}